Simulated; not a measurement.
{"formula": "CaHfSe3", "space_group": "P6_3/mmc", "property": "relaxed structure and formation energy", "method": {"name": "r²SCAN+rVV10", "program": "dft", "known_error": "On compounds with a large volume per atom in our tests, it missed measured formation enthalpies by 0.06 eV per atom and volumes by 1.7% on average. Its competing phases and elements may have used any of our builds. Put on one zero, their energies agreed within 0.13 meV per atom in nine of ten, but about one magnetic run in fifty ended in another state."}, "notes": ["A learned potential took the relaxation's first steps, and DFT finished it. No distortion of lower symmetry was looked for, except any that an order of spins or orbitals brings, so the crystal may be unstable against one.", "The values with spin–orbit coupling rest on a further run, with no atom moved. All the others leave it out.", "The hull is built from a list of measured and predicted phases of these elements, in the same method. Most of those were relaxed by a learned potential and then loosely by DFT, which in a few left the potential's cell as it was.", "In our tests the cohesive energies of 22 transition metals missed by 0.4 eV per atom on average, and a compound carries its elements' errors in proportion.", "The formation energy is relative to fcc Ca, hcp Hf and trigonal Se.", "Our list of phases has no other structure of this formula, so none was compared."], "caution": "Some of these results are doubtful; see the notes after them.", "structure": {"cell": {"a": 6.953, "c": 6.274}, "sites": [["Ca", "2c", "1/3", "2/3", 0.25], ["Hf", "2a", 0, 0, 0], ["Se", "6h", 0.8238, 0.6476, 0.25]], "relaxed_in": "r²SCAN+rVV10", "before_relaxation": {"source": "a guess, made by putting other elements into a known structure and scaling its cell", "space_group": "P6_3/mmc", "cell": {"a": 7.172, "c": 6.105}, "sites": [["Ca", "2c", "1/3", "2/3", 0.25], ["Hf", "2a", 0, 0, 0], ["Se", "6h", 0.8326, 0.6652, 0.25]]}}, "values": {"formation_energy_eV_per_atom": -1.503, "energy_above_hull_meV_per_atom": 359, "cohesive_energy_eV_per_atom": 4.9, "band_gap_eV": 0.0, "states_at_fermi_level_per_eV_per_atom": 0.05, "unenhanced_sommerfeld_coefficient_mJ_per_K2_per_mol_of_atoms": 0.11, "density_g_per_cm3": 5.76, "volume_Å3_per_atom": 26.27, "magnetic_order": "none", "formation_energy_with_spin_orbit_eV_per_atom": -1.503, "band_gap_with_spin_orbit_eV": 0.0, "states_at_fermi_level_with_spin_orbit_per_eV_per_atom": 0.05, "dimensions_of_bonding": 3, "is_polar": false, "nearest_neighbours_Å": {"Hf–Se": 2.64, "Ca–Se": 3.48}, "neighbours": {"Ca": "12 Se (6 at 3.48 and 6 at 3.66 Å) [CaSe₁₂ anticuboctahedron]", "Hf": "6 Se at 2.64 Å and 2 Hf at 3.14 Å [HfSe₆ octahedron]", "Se": "2 Hf at 2.64 Å (73° apart) and 4 Ca (2 at 3.48 and 2 at 3.66 Å)"}, "lowest_mixture_of_other_formulas": [{"formula": "HfSe2", "space_group": "P-3m1", "share_of_atoms": 0.6, "formation_energy_eV_per_atom": -1.545, "structure_is_from": "the Materials Project"}, {"formula": "CaSe", "space_group": "Fm-3m", "share_of_atoms": 0.4, "formation_energy_eV_per_atom": -2.337, "structure_is_from": "the Materials Project"}], "energy_above_that_mixture_meV_per_atom": 359}, "notes_on_the_results": {"notes": ["The states at the Fermi level are averaged over about 0.1 eV. Its bands overlap so little that this average may be what gives it most of them, so they and the Sommerfeld coefficient are only rough.", "Through its 12 Se, Ca shares faces with 8 Ca and 6 Hf, and corners with 6 Ca and 6 Hf. Through its 6 Se, Hf shares faces with 6 Ca and 2 Hf, and corners with 6 Ca.", "No lower state came from starting with parallel spins.", "It has no gap, as the valence and conduction bands overlap, by at least 0.04 eV.", "With spin–orbit coupling any gap is at most 0.03 eV.", "Its bands, in r²SCAN+rVV10, touch or overlap only slightly, and that functional can close a real gap."]}, "run_times": {"relaxation_and_ground_state": ["The learned potential PET-MAD, first guess at the structure, which DFT may not use (10 atoms): 21 s on 4 vCPUs (Intel Xeon).", "r²SCAN+rVV10 single point, 4 runs (10 atoms): from 13 s (150 k-points, light settings) to 23 s (150 k-points, spin-polarised, light settings) on 4 vCPUs, summing to 72 s.", "r²SCAN+rVV10 relaxation, 3 runs (10 atoms): from 9 s (5×5×5 k-mesh, 6 steps) to 13 s (162 k-points, 5 steps) on 16 vCPUs (AMD EPYC), summing to 32 s.", "r²SCAN+rVV10 single point with band energies, 2 runs (10 atoms, 252 k-points): 15 s (bands at 104 k-points) and 16 s (bands at 258 k-points) on 16 vCPUs (AMD EPYC).", "r²SCAN+rVV10 single point with band energies, 2 runs (10 atoms, 252 k-points): 16 s (bands at 15 k-points) and 19 s (bands at 24 k-points) on 4 vCPUs (AMD EPYC).", "r²SCAN+rVV10 single point with density of states (10 atoms, 5×5×5 k-mesh, 10×10×10 k-mesh for the density of states): 13 s on 16 vCPUs (AMD EPYC).", "r²SCAN+rVV10+SOC single point with density of states (10 atoms, 5×5×5 k-mesh, 10×10×10 k-mesh for the density of states): 2.2 min on 16 vCPUs (AMD EPYC).", "r²SCAN+rVV10+SOC single point with band energies (10 atoms, 5×5×5 k-mesh, bands at 12 k-points): 22 s on 16 vCPUs (AMD EPYC).", "Together these used 69 vCPU-minutes."]}}